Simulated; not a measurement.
{"formula": "K2AcIO6", "space_group": "Fm-3m", "property": "electric field gradients and quadrupole couplings", "method": {"name": "r²SCAN", "program": "dft", "known_error": "In our tests on 74 crystals, 83 quadrupole couplings of various elements lay typically 10% from the measured ones, and within 25% four times in five, though small ones can be far off."}, "notes": ["The gradients are for atoms at rest. Vzz is the tensor's principal value of largest size. A coupling is the size of eQVzz/h, for the isotope's tabulated quadrupole moment Q (Stone, IAEA, INDC(NDS)-0833, 2021).", "Spin–orbit coupling is left out, which can move the gradients at and beside I. In our tests it moved some heavy elements' by next to nothing, and Bi's in Bi₂Se₃ by over half.", "The remaining notes are on the crystal's structure and ground state.", "The gap in r²SCAN is typically 20 to 30% too narrow, by our tests."], "structure": {"cell": {"a": 8.64}, "sites": [["K", "8c", 0.25, 0.25, 0.25], ["Ac", "4a", 0, 0, 0], ["I", "4b", 0.5, 0.5, 0.5], ["O", "24e", 0.2819, 0, 0]], "relaxed_in": "r²SCAN", "starting_structure": "a calculated one from the Alexandria database"}, "values": {"sites": {"K": {"Vzz_1e21_V_per_m2": 0.0}, "Ac": {"Vzz_1e21_V_per_m2": 0.0}, "I": {"Vzz_1e21_V_per_m2": 0.0}, "O": {"Vzz_1e21_V_per_m2": 13.8, "asymmetry": 0.0, "Vzz_axis": "along ⟨100⟩ (towards a neighbouring I)", "isotope": "17O", "quadrupole_coupling_size_MHz": 8.56, "highest_NQR_line_MHz": 2.57}}}, "ground_state": {"method": "r²SCAN", "program": "dft", "energy_above_hull_meV_per_atom": 0, "magnetic_order": "none"}, "notes_on_the_results": {"notes": ["Among the atoms of O, Vzz lies along 3 different directions.", "By Löwdin's projections, O's p orbital along the axis of Vzz holds 1.42 electrons, and the two across it 1.82 each on average. These counts move charge from anions to cations, so they compare only between sites with like neighbours, and to about 0.03 electron. In our tests such counts followed large changes of a gradient, but not always those of about 10%."]}, "run_times": {"this_property": ["r²SCAN single point with electric field gradients (10 atoms, 6×6×6 k-mesh): 13 s on 4 vCPUs (Intel Xeon).", "r²SCAN single point (10 atoms, 6×6×6 k-mesh): 16 s on 4 vCPUs (Intel Xeon).", "Together these used 1.9 vCPU-minutes."]}}